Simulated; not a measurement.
{"material": "amorphous SiO₂/largely crystalline HfO₂ with an oxide layer of 75% B and 25% Li", "family": "dipole layers between amorphous silica and largely crystalline hafnia", "design": {"dopant": "Li", "codopant": "B", "share": 75}, "added_cations_1e14_per_cm2": {"B": 5.44, "Li": 1.81}, "method": "Learned potentials made this structure. NEP89 quenched the two films, and PET-MAD relaxed them, and then, with every mass set to 25 u, melted the middle of the stack at 5000 K, held it at 3200 K for 4.5 ps, cooled it to 1400 K in 9 ps and then to 100 K, and relaxed it. r²SCAN at 500 eV (PAW, Γ point, dipole correction) then relaxed it for up to 12 steps, towards 0.12 eV/Å. Atoms tagged 0 stayed where the potentials put them, and those tagged 2 moved as one body. The undoped stacks' and crystalline oxides' values were calculated beforehand in the DFT code, with the same PAW files. A threshold shift is the vacuum step of a blank, which is the same stack with a layer of HfO₂, less this stack's.", "check_against_measurements": "This method missed its check: for six elements, differences between mean shifts were 0.32 V off, where 0.25 was allowed and predicting no change gives 0.44. That supports a large change's direction, and not its size. The other quantities are unchecked. No measured shift was compared for B. No measured shift was compared for Li.", "limits": "There is no silicon channel, gate metal or fixed charge, and the layer was put at the interface by hand. The potentials have no explicit long-range electrostatics. PET-MAD's energies favour large dipoles more than r²SCAN's do, so it probably exaggerates differences between layers. The slab's free faces can set its gap. The melt's height is fixed by an assumed volume for each oxide, which the added thickness mostly repeats.", "note": "This is one small glass. Its step scatters from glass to glass by 0.6 to 1.2 V, depending on the layer, so only the mean of many is a prediction. A state's shares are as the DFT code divides it among the atoms, and another division would give other shares.", "zero_of_the_shifts": "The blank only adds HfO₂ to HfO₂, which should shift nothing, yet its vacuum step lies 0.26 ± 0.05 V from that of the stack with no layer, for an unknown cause. So the zero of these shifts is unsure by about that much, and those from the blank were mostly more negative than the measured ones.", "threshold_shift_of_all_cells_V": {"mean": -0.619, "standard_error": 0.096, "cells": 128, "mean_from_the_stack_with_no_layer": -0.355}, "r2SCAN": {"vacuum_step_hafnia_less_silica_eV": -1.793, "slab_gap_eV": 3.893, "highest_filled_state_shares": {"Si": 0.04, "O": 0.92, "Hf": 0.0, "Li": 0.04, "B": 0.0}, "lowest_empty_state_shares": {"Si": 0.0, "O": 0.4, "Hf": 0.6, "Li": 0.0, "B": 0.0}, "threshold_shift_V": -0.182, "largest_force_left_eV_per_angstrom": 0.11, "dopants": {"B": {"effective_coordination_number": 3.11, "oxygen_bond_angstrom": 1.382, "share_of_its_oxygens_on_Si": 0.31, "share_of_its_oxygens_on_Hf": 0.62}, "Li": {"effective_coordination_number": 2.31, "oxygen_bond_angstrom": 1.847, "share_of_its_oxygens_on_Si": 1.0, "share_of_its_oxygens_on_Hf": 0.0}}, "Si_O_Si_bridges": 42, "oxygens_on_one_Si": 12, "O_O_bonds": 0}, "structure_from_the_learned_potentials": {"cell_angstrom": [10.5, 10.5, 28.0], "elements": "Si Si O O O Si O Si Si O O Si O O Si O O O O O O Si O O Si Si Si Si O O O Si O O O O Si O Si O O O O O Si O O O Si O O Si O Si O O Si O O O Si O Si O O O O O Si O Si O O O O Hf O Hf O Hf O O Hf O Hf Hf O O Hf O O O Hf O Hf O Hf O O O Hf O Hf O Hf Hf O Hf O O O O O O O O O O O O Hf O O O O Hf Hf O O Hf O O O Hf Hf Hf O Hf O O Hf O O O Li B O O B O B O O O B B O B O O Li O", "tags": "011011000100011110110110101111011001110111111100100100111010000011000100212111112222122221121212211111221112212111212121221212121222212221112211111111111111111111", "positions_angstrom": [[5.265, 9.789, 6.068], [7.625, 5.709, 9.144], [2.358, 7.088, 15.164], [4.364, 3.748, 6.473], [8.632, 5.018, 10.247], [3.512, 7.376, 13.973], [2.082, 4.79, 7.124], [4.171, 7.804, 8.082], [0.012, 1.104, 6.795], [3.373, 9.906, 11.776], [4.382, 6.175, 7.801], [0.307, 8.926, 5.804], [2.952, 1.602, 7.278], [9.426, 1.739, 13.058], [8.791, 9.433, 10.664], [0.053, 0.469, 14.903], [6.634, 6.352, 12.557], [5.263, 8.869, 7.446], [9.87, 2.556, 10.6], [10.003, 10.381, 11.26], [6.665, 4.502, 8.594], [3.991, 8.49, 11.27], [1.781, 2.932, 9.011], [0.81, 10.486, 5.907], [10.316, 1.398, 11.738], [8.231, 9.89, 6.041], [8.35, 6.054, 15.447], [6.837, 7.523, 11.474], [5.911, 9.511, 15.536], [1.444, 1.417, 11.939], [0.596, 0.721, 8.293], [5.893, 5.476, 13.683], [0.625, 4.8, 11.15], [3.448, 6.298, 5.432], [4.139, 8.991, 5.142], [7.682, 10.404, 10.118], [2.892, 0.903, 11.405], [6.9, 2.512, 10.478], [2.056, 1.378, 8.611], [3.315, 7.442, 12.346], [9.424, 8.387, 9.572], [8.718, 5.483, 16.951], [6.803, 6.837, 9.998], [5.266, 4.105, 13.047], [10.018, 4.179, 10.186], [4.07, 1.953, 11.843], [1.498, 8.148, 5.013], [10.365, 4.466, 8.6], [9.188, 1.307, 14.614], [6.758, 9.815, 5.382], [2.825, 8.132, 7.223], [5.972, 3.358, 9.539], [8.307, 6.558, 7.893], [2.994, 7.885, 5.616], [3.865, 8.084, 9.684], [2.853, 0.69, 9.789], [4.252, 3.601, 11.851], [8.932, 0.849, 6.432], [8.169, 8.386, 11.782], [9.318, 9.075, 5.114], [3.603, 5.219, 6.693], [0.397, 2.699, 6.685], [4.455, 2.186, 7.08], [5.073, 0.924, 6.243], [4.812, 4.096, 10.42], [2.767, 4.171, 11.942], [5.297, 2.321, 8.479], [10.45, 8.149, 7.222], [1.056, 3.74, 7.793], [5.582, 8.564, 11.578], [9.045, 8.014, 8.051], [8.076, 9.159, 7.474], [2.132, 5.678, 22.928], [6.163, 1.306, 16.258], [9.127, 5.678, 22.924], [8.978, 8.294, 17.508], [1.701, 9.726, 15.991], [3.679, 5.779, 18.915], [0.369, 7.427, 17.132], [7.23, 0.613, 18.968], [9.12, 2.869, 22.984], [2.126, 0.428, 22.934], [0.378, 1.72, 22.562], [0.382, 0.466, 20.978], [5.417, 3.168, 17.689], [9.134, 9.557, 21.464], [9.132, 0.429, 22.935], [0.378, 3.192, 21.175], [3.879, 6.968, 22.56], [8.341, 7.656, 15.696], [6.961, 7.329, 17.989], [5.629, 8.118, 22.987], [7.569, 5.579, 18.786], [5.625, 0.428, 22.92], [0.985, 5.448, 14.998], [7.387, 0.461, 20.978], [2.13, 4.306, 21.456], [9.303, 4.468, 19.283], [2.059, 4.623, 19.384], [0.703, 4.698, 17.118], [2.263, 3.126, 16.87], [5.852, 9.562, 19.299], [9.125, 4.303, 21.458], [7.365, 5.714, 20.978], [0.42, 5.954, 18.793], [2.322, 8.146, 17.032], [8.832, 1.804, 18.615], [5.622, 4.308, 21.46], [2.132, 2.87, 22.985], [9.199, 7.018, 19.082], [2.129, 8.12, 22.986], [0.611, 2.197, 17.674], [3.743, 9.702, 17.565], [7.9, 0.333, 14.88], [7.384, 8.438, 21.175], [9.087, 2.587, 15.591], [5.624, 5.676, 22.938], [9.051, 9.759, 19.313], [3.867, 0.459, 20.972], [1.782, 3.652, 15.061], [5.63, 9.55, 21.457], [5.622, 2.868, 22.985], [2.128, 7.152, 18.874], [3.88, 8.435, 21.167], [7.419, 9.969, 17.179], [3.874, 1.719, 22.554], [9.348, 3.402, 17.362], [3.876, 3.182, 21.159], [5.588, 4.837, 19.224], [7.378, 6.968, 22.562], [0.382, 8.438, 21.165], [0.384, 5.716, 20.973], [7.372, 3.188, 21.165], [0.044, 0.625, 18.832], [0.382, 6.972, 22.556], [2.131, 9.556, 21.458], [3.884, 5.712, 20.976], [5.586, 8.696, 17.552], [3.216, 1.532, 17.837], [4.214, 7.196, 17.439], [7.375, 1.722, 22.556], [9.134, 8.118, 22.987], [3.728, 4.395, 17.48], [9.593, 5.569, 14.555], [6.32, 0.801, 10.915], [0.479, 10.246, 15.954], [5.764, 1.875, 19.062], [4.408, 2.734, 15.856], [6.968, 0.08, 15.893], [10.149, 10.056, 17.079], [4.785, 9.855, 14.792], [1.937, 10.263, 18.921], [3.964, 8.882, 14.39], [6.969, 5.34, 14.901], [5.005, 1.585, 15.521], [1.631, 4.896, 12.069], [7.257, 3.787, 17.626], [3.008, 0.24, 18.146], [1.479, 5.698, 13.134], [4.644, 6.295, 14.312], [8.257, 1.597, 9.736], [4.504, 0.676, 14.62]]}, "structure_after_r2SCAN": {"cell_angstrom": [10.5, 10.5, 28.0], "elements": "Si Si O O O Si O Si Si O O Si O O Si O O O O O O Si O O Si Si Si Si O O O Si O O O O Si O Si O O O O O Si O O O Si O O Si O Si O O Si O O O Si O Si O O O O O Si O Si O O O O Hf O Hf O Hf O O Hf O Hf Hf O O Hf O O O Hf O Hf O Hf O O O Hf O Hf O Hf Hf O Hf O O O O O O O O O O O O Hf O O O O Hf Hf O O Hf O O O Hf Hf Hf O Hf O O Hf O O O Li B O O B O B O O O B B O B O O Li O", "tags": "011011000100011110110110101111011001110111111100100100111010000011000100212111112222122221121212211111221112212111212121221212121222212221112211111111111111111111", "positions_angstrom": [[5.265, 9.789, 6.068], [7.618, 5.712, 9.135], [2.292, 6.885, 15.125], [4.364, 3.748, 6.473], [8.622, 5.017, 10.237], [3.396, 7.163, 13.886], [2.082, 4.79, 7.124], [4.171, 7.804, 8.082], [0.012, 1.104, 6.795], [3.315, 9.824, 11.777], [4.382, 6.175, 7.801], [0.307, 8.926, 5.804], [2.952, 1.602, 7.278], [9.377, 1.696, 12.944], [8.728, 9.386, 10.668], [-0.016, 0.281, 14.708], [6.608, 6.241, 12.507], [5.263, 8.869, 7.446], [9.851, 2.511, 10.523], [9.966, 10.334, 11.202], [6.665, 4.502, 8.594], [3.955, 8.42, 11.264], [1.787, 2.929, 9.011], [0.81, 10.486, 5.907], [10.295, 1.35, 11.651], [8.231, 9.89, 6.041], [8.309, 5.872, 15.285], [6.801, 7.466, 11.478], [5.884, 9.333, 15.318], [1.418, 1.356, 11.883], [0.596, 0.721, 8.293], [5.845, 5.335, 13.591], [0.588, 4.727, 11.16], [3.448, 6.298, 5.432], [4.139, 8.991, 5.142], [7.6, 10.354, 10.15], [2.867, 0.82, 11.374], [6.925, 2.512, 10.457], [2.056, 1.378, 8.611], [3.247, 7.329, 12.263], [9.389, 8.357, 9.581], [8.692, 5.291, 16.783], [6.779, 6.834, 9.98], [5.267, 3.943, 12.977], [9.986, 4.148, 10.166], [4.069, 1.852, 11.784], [1.498, 8.148, 5.013], [10.365, 4.466, 8.6], [9.13, 1.153, 14.454], [6.758, 9.815, 5.382], [2.825, 8.132, 7.223], [5.984, 3.351, 9.524], [8.307, 6.558, 7.893], [2.994, 7.885, 5.616], [3.865, 8.075, 9.672], [2.845, 0.637, 9.76], [4.232, 3.496, 11.79], [8.932, 0.849, 6.432], [8.13, 8.33, 11.792], [9.318, 9.075, 5.114], [3.603, 5.219, 6.693], [0.397, 2.699, 6.685], [4.455, 2.186, 7.08], [5.073, 0.924, 6.243], [4.795, 4.055, 10.39], [2.746, 4.058, 11.881], [5.297, 2.321, 8.479], [10.45, 8.149, 7.222], [1.056, 3.74, 7.793], [5.53, 8.476, 11.642], [9.045, 8.014, 8.051], [8.076, 9.159, 7.474], [2.106, 5.467, 22.733], [6.075, 1.138, 16.022], [9.102, 5.467, 22.729], [8.944, 8.104, 17.339], [1.651, 9.558, 15.815], [3.654, 5.578, 18.72], [0.327, 7.258, 16.991], [7.21, 0.424, 18.778], [9.095, 2.657, 22.789], [2.101, 0.216, 22.739], [0.353, 1.508, 22.367], [0.357, 0.255, 20.783], [5.379, 2.951, 17.465], [9.109, 9.346, 21.269], [9.107, 0.218, 22.74], [0.352, 2.981, 20.98], [3.854, 6.757, 22.365], [8.317, 7.474, 15.529], [6.925, 7.129, 17.792], [5.604, 7.906, 22.792], [7.522, 5.384, 18.597], [5.6, 0.216, 22.725], [0.904, 5.285, 14.9], [7.362, 0.249, 20.783], [2.105, 4.094, 21.262], [9.264, 4.28, 19.106], [2.037, 4.409, 19.187], [0.661, 4.51, 16.976], [2.221, 2.952, 16.696], [5.841, 9.354, 19.108], [9.1, 4.092, 21.263], [7.34, 5.503, 20.783], [0.383, 5.781, 18.634], [2.286, 8.022, 16.928], [8.824, 1.613, 18.49], [5.597, 4.096, 21.266], [2.106, 2.659, 22.79], [9.148, 6.824, 18.918], [2.104, 7.909, 22.791], [0.578, 1.981, 17.473], [3.769, 9.587, 17.346], [7.835, 0.189, 14.669], [7.359, 8.227, 20.98], [9.033, 2.4, 15.465], [5.599, 5.464, 22.744], [9.024, 9.555, 19.118], [3.842, 0.247, 20.778], [1.677, 3.481, 14.906], [5.605, 9.338, 21.262], [5.597, 2.657, 22.79], [2.09, 6.954, 18.73], [3.855, 8.223, 20.972], [7.368, 9.83, 16.973], [3.849, 1.507, 22.359], [9.321, 3.202, 17.218], [3.851, 2.971, 20.964], [5.552, 4.626, 19.036], [7.353, 6.756, 22.367], [0.357, 8.227, 20.97], [0.359, 5.504, 20.778], [7.347, 2.977, 20.97], [0.019, 0.42, 18.631], [0.357, 6.76, 22.361], [2.106, 9.345, 21.264], [3.858, 5.5, 20.781], [5.572, 8.514, 17.352], [3.186, 1.389, 17.731], [4.173, 7.052, 17.314], [7.35, 1.51, 22.361], [9.109, 7.907, 22.792], [3.708, 4.224, 17.268], [9.53, 5.377, 14.367], [6.31, 0.846, 10.958], [0.425, 10.067, 15.759], [5.756, 1.688, 18.856], [4.277, 2.514, 15.647], [6.901, -0.084, 15.674], [10.09, 9.88, 16.883], [4.711, 9.641, 14.637], [1.916, 10.014, 18.67], [3.862, 8.644, 14.382], [6.897, 5.177, 14.82], [4.898, 1.382, 15.296], [1.632, 4.807, 12.026], [7.222, 3.572, 17.445], [3.005, 0.077, 17.959], [1.539, 5.634, 13.09], [4.551, 6.096, 14.195], [8.221, 1.523, 9.674], [4.406, 0.452, 14.416]]}, "run_times": ["melt and quench of 2 cells with the learned potential PET-MAD, 64 runs (162 atoms): 2,270 to 5,914 s each on 4 vCPUs (AMD EPYC, Intel Xeon).", "r²SCAN relaxation, 128 runs (162 atoms): 100 to 643 s each on 16 vCPUs (AMD EPYC, Intel Xeon).", "HSE06 single point, 4 runs (162 atoms): 391 to 588 s each on 16 vCPUs (AMD EPYC)."]}